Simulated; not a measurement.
{"formula": "TlAgFe2Cl8", "space_group": "R-3", "property": "electric field gradients and quadrupole couplings", "method": {"name": "r²SCAN+U+rVV10 (U = 2.5 eV on Fe)", "program": "dft", "known_error": "In our tests on 74 crystals, none a known magnet or with a U, 83 quadrupole couplings lay typically 10% from the measured ones, but small ones can be far off, and in four salts with nearly degenerate d orbitals Fe's Mössbauer splittings were mostly 1.6 to 3 times too large."}, "notes": ["The gradients are for atoms at rest. Vzz is the tensor's principal value of largest size. A coupling is the size of eQVzz/h, for the isotope's tabulated quadrupole moment Q (Stone, IAEA, INDC(NDS)-0833, 2021). A site's number counts its element's sites in the structure's order.", "Spin–orbit coupling is left out, which can move the gradients at and beside Tl. In our tests it moved some heavy elements' by next to nothing, and Bi's in Bi₂Se₃ by over half.", "We haven't compared a gradient at Tl with measurement, so the known error doesn't cover it.", "The gradients are those of the magnetic state, whose order, uneven filling of the orbitals or slight distortion can give a site a gradient or an asymmetry that the structure's symmetry forbids. Where it makes a site's atoms differ, the largest is given. An NQR line leaves out the hyperfine field of that order, which would split it.", "The remaining notes are on the crystal's structure and ground state.", "In our tests on five chlorides and bromides, the gap in r²SCAN with a U was up to 1.5 eV too narrow.", "r²SCAN+U+rVV10 can choose the wrong magnetic order, or give one to a crystal that really has none."], "values": {"sites": {"Tl": {"Vzz_1e21_V_per_m2": -2.37, "asymmetry": 0.03}, "Ag": {"Vzz_1e21_V_per_m2": -0.86, "asymmetry": 0.01}, "Fe": {"Vzz_1e21_V_per_m2": 0.57, "asymmetry": 0.01}, "Cl1": {"Vzz_1e21_V_per_m2": 8.7, "asymmetry": 0.01, "Vzz_axis": "along c (towards a neighbouring Fe)", "isotope": "35Cl", "quadrupole_coupling_size_MHz": 17.2, "highest_NQR_line_MHz": 8.6}, "Cl2": {"Vzz_1e21_V_per_m2": 9.55, "asymmetry": 0.66, "Vzz_axis": "at 13° to its shortest bond (to Fe)", "isotope": "35Cl", "quadrupole_coupling_size_MHz": 18.9, "highest_NQR_line_MHz": 10.1}}}, "structure": {"cell": {"a": 6.314, "c": 26.577}, "sites": [["Tl", "3a", 0, 0, 0], ["Ag", "3b", 0, 0, 0.5], ["Fe", "6c", 0, 0, 0.2505], ["Cl", "6c", 0, 0, 0.3334], ["Cl", "18f", -0.0106, 0.343, 0.4409]], "relaxed_in": "r²SCAN+U+rVV10 (U = 2.5 eV on Fe)", "starting_structure": "a calculated one from the Alexandria database"}, "ground_state": {"method": "r²SCAN+U+rVV10", "program": "dft", "energy_above_hull_meV_per_atom": 8, "magnetic_order": "antiferromagnetic"}, "notes_on_the_results": {"notes": ["By Löwdin's projections, Cl1's p orbital along the axis of Vzz holds 1.74 electrons, and the two across it 1.87 each on average; Cl2's p orbital along the axis of Vzz holds 1.75 electrons, and the two across it 1.89 each on average. These counts move charge from anions to cations, so they compare only between sites with like neighbours, and to about 0.03 electron. In our tests an imbalance of under 0.2 electron followed the gradient poorly."]}, "run_times": {"this_property": ["r²SCAN+U+rVV10 single point with electric field gradients (24 atoms, 100 k-points, spin-polarised): 2.5 min on 16 vCPUs (Intel Xeon).", "r²SCAN+U+rVV10 single point (24 atoms, 100 k-points, spin-polarised): 2.4 min on 16 vCPUs (Intel Xeon).", "Together these used 79 vCPU-minutes."]}}